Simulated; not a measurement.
{"formula": "Ti5Fe4Sb4", "space_group": "R3m", "property": "Mössbauer parameters", "of": {"nucleus": "121Sb"}, "method": {"name": "r²SCAN", "program": "dft", "known_error": "In our tests its isomer shifts missed 16 measured ones by 0.5 mm/s on average, and its quadrupole couplings missed 83 measured ones of various elements, three of them Sb's, by 10% in the median."}, "notes": ["The parameters are for atoms at rest. Velocities are for the γ ray of 37.13 keV. The coupling is eQVzz, for the ground level's tabulated quadrupole moment Q of −543 mb (Stone, IAEA, INDC(NDS)-0833, 2021). A site's number counts its element's sites in the structure's order.", "The hyperfine field rests on the calculated magnetic order, leaves out its orbital and dipolar parts, and isn't given as a value. At Sb in Pd₂MnSb it was 15% too large (Phys. Rev. C 13, OSTI 7362589).", "The isomer shift is against InSb, from the density at the nucleus by a straight line that is fitted to the measured shifts of 16 sites. In our tests that line put InSb itself at +0.47 mm/s, and not at zero. How well it ranks similar crystals hasn't been tested.", "Spin–orbit coupling is left out, which can move the gradients at and beside Sb. In our tests it moved some heavy elements' by next to nothing, and Bi's in Bi₂Se₃ by over half.", "The gradients are those of the magnetic state, whose order, uneven filling of the orbitals or slight distortion can give a site a gradient or an asymmetry that the structure's symmetry forbids.", "The remaining notes are on the crystal's structure and ground state.", "r²SCAN puts the magnetic metals Cr, Fe and Co too low in energy beside many of their compounds, so one that has been made can seem unstable, most of all where that element is among its competing phases.", "r²SCAN can give a metal moments that are too large, or that the real one lacks, and can choose the wrong order."], "structure": {"cell": {"a": 4.27, "c": 41.728}, "sites": [["Ti", "3a", 0, 0, 0], ["Ti", "3a", 0, 0, 0.0675], ["Ti", "3a", 0, 0, 0.2556], ["Ti", "3a", 0, 0, 0.5063], ["Ti", "3a", 0, 0, 0.7587], ["Fe", "3a", 0, 0, 0.1931], ["Fe", "3a", 0, 0, 0.4391], ["Fe", "3a", 0, 0, 0.6923], ["Fe", "3a", 0, 0, 0.9422], ["Sb", "3a", 0, 0, 0.133], ["Sb", "3a", 0, 0, 0.3725], ["Sb", "3a", 0, 0, 0.6289], ["Sb", "3a", 0, 0, 0.8804]], "relaxed_in": "r²SCAN", "starting_structure": "a calculated one from the Materials Project"}, "values": {"sites": {"Sb1": {"isomer_shift_mm_per_s": 2.75, "quadrupole_coupling_mm_per_s": 4.96, "Vzz_1e21_V_per_m2": -11.3, "asymmetry": 0, "Vzz_axis": "along c (along its bonds to Fe and Ti)", "contact_hyperfine_field_T": null}, "Sb2": {"isomer_shift_mm_per_s": 3.19, "quadrupole_coupling_mm_per_s": -7.27, "Vzz_1e21_V_per_m2": 16.6, "asymmetry": 0, "Vzz_axis": "along c (towards a neighbouring Fe)", "contact_hyperfine_field_T": null}, "Sb3": {"isomer_shift_mm_per_s": 2.85, "quadrupole_coupling_mm_per_s": -1.81, "Vzz_1e21_V_per_m2": 4.14, "asymmetry": 0, "Vzz_axis": "along c (towards a neighbouring Fe)", "contact_hyperfine_field_T": null}, "Sb4": {"isomer_shift_mm_per_s": 2.8, "quadrupole_coupling_mm_per_s": 1.13, "Vzz_1e21_V_per_m2": -2.58, "asymmetry": 0, "Vzz_axis": "along c (towards a neighbouring Fe)", "contact_hyperfine_field_T": null}}, "mean_isomer_shift_mm_per_s": 2.9}, "ground_state": {"method": "r²SCAN", "program": "dft", "energy_above_hull_meV_per_atom": 102, "magnetic_order": "antiferromagnetic"}, "notes_on_the_results": {"notes": ["At Sb1 the calculation gives a contact hyperfine field of size 20.6 T.", "At Sb2 the calculation gives a contact hyperfine field of size 7.3 T.", "At Sb3 the calculation gives a contact hyperfine field of size 16.5 T.", "At Sb4 the calculation gives a contact hyperfine field of size 15.2 T.", "By Löwdin's projections, Sb1's valence shell holds 1.54 s and 3.89 p electrons, of which the p orbital along the axis of Vzz holds 1.31 electrons, and the two across it 1.29 each on average; Sb2's valence shell holds 1.47 s and 3.75 p electrons, of which the p orbital along the axis of Vzz holds 1.19 electrons, and the two across it 1.28 each on average; Sb3's valence shell holds 1.55 s and 3.88 p electrons, of which the p orbital along the axis of Vzz holds 1.28 electrons, and the two across it 1.30 each on average. These counts move charge from anions to cations, so they compare only between sites with like neighbours, and to about 0.03 electron. In our tests an imbalance of under 0.2 electron followed the gradient poorly. In a few test crystals an s electron was worth about −19 mm/s of shift, and a p electron +1."]}, "run_times": {"this_property": ["r²SCAN single point with electric field gradients, 2 runs (26 atoms, spin-polarised): 5.8 min (169 k-points) and 7.3 min (289 k-points) on 16 vCPUs (AMD EPYC).", "r²SCAN single point (26 atoms, 256 k-points, spin-polarised): 3.4 min on 32 vCPUs (AMD EPYC).", "Together these used 5.3 vCPU-hours."]}}